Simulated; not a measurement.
{"formula": "RbPbCuF6", "space_group": "Imma", "property": "relaxed structure and formation energy", "method": {"name": "r²SCAN", "program": "dft", "known_error": "On oxides and halides in our tests, it missed measured formation enthalpies by 0.07 eV per atom and volumes by 1% on average. Its competing phases and elements may have used any of our builds. Put on one zero, their energies agreed within 0.13 meV per atom in nine of ten, but about one magnetic run in fifty ended in another state."}, "notes": ["The values with spin–orbit coupling rest on a further run, with no atom moved and the spins started along c. All the others leave it out. In our tests on four compounds of Pb, formation energies lay 0.12 eV per atom below measured enthalpies on average without the coupling, and 0.03 below with it.", "The hull is built from a list of measured and predicted phases of these elements, in the same method. Most of those were relaxed by a learned potential and then loosely by DFT, which in a few left the potential's cell as it was.", "In our tests the cohesive energies of 22 transition metals missed by 0.4 eV per atom on average, and a compound carries its elements' errors in proportion.", "Without spin–orbit coupling, which lowers free atoms of Tl, Pb, Bi and Po, the cohesive energy is too high.", "A label such as F1 counts that element's sites, in the structure's order.", "The formation energy is relative to bcc Rb, fcc Pb, fcc Cu and F₂ molecules.", "Our list of phases has no other structure of this formula, so none was compared.", "r²SCAN can choose the wrong magnetic order, or give one to a crystal that really has none."], "caution": "Some of these results are doubtful; see the notes after them.", "structure": {"cell": {"a": 7.374, "b": 8.026, "c": 10.106}, "sites": [["Rb", "4e", 0, 0.25, 0.5918], ["Pb", "4a", 0, 0, 0], ["Cu", "4c", 0.25, 0.25, 0.25], ["F", "4e", 0, 0.25, 0.1997], ["F", "4e", 0, 0.25, 0.871], ["F", "16j", 0.2146, 0.0852, 0.3793]], "relaxed_in": "r²SCAN", "before_relaxation": {"source": "a calculated one from the Alexandria database", "space_group": "Imma", "cell": {"a": 7.664, "b": 7.991, "c": 10.163}, "sites": [["Rb", "4e", 0, 0.25, 0.5872], ["Pb", "4a", 0, 0, 0], ["Cu", "4c", 0.25, 0.25, 0.25], ["F", "4e", 0, 0.25, 0.1952], ["F", "4e", 0, 0.25, 0.8755], ["F", "16j", 0.2245, 0.0792, 0.3826]]}}, "values": {"formation_energy_eV_per_atom": -2.312, "energy_above_hull_meV_per_atom": 49, "cohesive_energy_eV_per_atom": 3.73, "band_gap_eV": 0.19, "gap_is_direct": true, "least_direct_gap_eV": 0.19, "density_g_per_cm3": 5.22, "volume_Å3_per_atom": 16.61, "magnetic_order": "antiferromagnetic", "kind_of_order_is_decided_in_this_method": true, "net_moment_μB_per_formula_unit": 0.0, "formation_energy_with_spin_orbit_eV_per_atom": -2.27, "band_gap_with_spin_orbit_eV": 0.17, "dimensions_of_bonding": 3, "is_polar": false, "nearest_neighbours_Å": {"Cu–F": 1.88, "Pb–F": 2.39, "Rb–F": 2.82}, "neighbours": {"Rb": "9 F (1 at 2.82, 4 at 2.98 and 4 at 3.14 Å) [2 more F at 3.71 Å]", "Pb": "8 F (2 at 2.39, 4 at 2.53 and 2 at 2.85 Å)", "Cu": "6 F (4 at 1.88 and 2 at 1.91 Å) [CuF₆ octahedron]", "F1": "2 Cu at 1.91 Å (149° apart) and 2 Pb at 2.85 Å", "F2": "2 Pb at 2.39 Å (114° apart) and 1 Rb at 2.82 Å", "F3": "1 Cu at 1.88 Å, 1 Pb at 2.53 Å (Cu–F–Pb 114°) and 2 Rb at 2.98 and 3.14 Å"}, "shortest_distances_of_other_pairs_Å": {"Cu–Cu": 3.69, "Pb–Cu": 3.72, "Rb–Cu": 3.92}, "lowest_mixture_of_other_formulas": [{"formula": "Pb2CuF6", "space_group": "P2_1/c", "share_of_atoms": 0.333, "formation_energy_eV_per_atom": -2.333, "structure_is_from": "our own calculations"}, {"formula": "RbCu2F6", "space_group": "Fd-3m", "share_of_atoms": 0.333, "formation_energy_eV_per_atom": -2.114, "structure_is_from": "Alexandria"}, {"formula": "Rb2PbF6", "space_group": "P-3m1", "share_of_atoms": 0.333, "formation_energy_eV_per_atom": -2.636, "structure_is_by_analogy": true}], "energy_above_that_mixture_meV_per_atom": 49}, "notes_on_the_results": {"notes": ["DFT reaches this structure both by itself and after a learned potential has taken the relaxation's first steps. No distortion of lower symmetry was looked for, except any that an order of spins or orbitals brings, so the crystal may be unstable against one.", "Through its 8 F, Pb shares edges with 2 Pb and 4 Cu. Through its 6 F, Cu shares edges with 4 Pb, and corners with 2 Cu (Cu–F–Cu 149°). That count leaves out Rb.", "Against the structure on which the magnetic orders were first compared, the lowest one's relaxation strains the crystal by up to 1.2% and shifts atoms by up to 0.05 Å.", "The band gap is direct, at the zone-boundary point k = (0.5, 0, 0.5). Here k is in the reciprocal axes of the conventional cell.", "Spin–orbit coupling changes the gap by at most a third, and on average narrows the direct gaps by under a third of the least one, so the bands are taken not to be inverted by it.", "Without a U, the gap in r²SCAN of a compound with moments on an open d shell can be several times too narrow."]}, "run_times": {"relaxation_and_ground_state": ["The learned potential PET-MAD, first guess at the structure, which DFT may not use (18 atoms): 16 s on 4 vCPUs (Intel Xeon).", "r²SCAN single point, 5 runs (18 atoms): from 7 s (3×3×3 k-mesh, spin-polarised) to 13 s (4×4×4 k-mesh, spin-polarised, light settings) on 4 vCPUs (AMD EPYC), summing to 48 s.", "r²SCAN single point, 12 runs (spin-polarised): from 5 s (18 atoms, 4×4×4 k-mesh, light settings) to 70 s (36 atoms, 192 k-points) on 16 vCPUs, summing to 4.8 min.", "r²SCAN relaxation, 5 runs (spin-polarised): from 10 s (18 atoms, 4×4×4 k-mesh, 5 steps) to 59 s (36 atoms, 72 k-points, 6 steps) on 16 vCPUs, summing to 2.5 min.", "r²SCAN single point with band energies, 3 runs (18 atoms, spin-polarised): from 13 s (45 k-points, bands at 13 k-points) to 50 s (384 k-points, bands at 133 k-points) on 16 vCPUs (Intel Xeon), summing to 1.7 min.", "r²SCAN+SOC single point with band energies, 2 runs (18 atoms, 45 k-points): 16 s (with a search for the band edges over many further k-points) and 32 s (bands at 13 k-points) on 16 vCPUs.", "Together these used 2.7 vCPU-hours."]}}